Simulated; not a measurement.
{"title": "CH₃* + H* → CH₄(g), at the two atoms of one dimer (Ge–CH₃ and Ge–H) on Ge(001)-2×1", "sort": "recombinative desorption", "process": "epitaxy on Ge from the vapour, or its doping, pretreatment or contamination", "equation": "CH₃* + H* → CH₄(g)", "surface": "Ge(001)-2×1: rows of dimers, eight to a cell. It is clean but for the reacting site. The site is the two atoms of one dimer (Ge and Ge), of which the first bears CH₃ and the second H. In the equation, * marks a group on the surface.", "series": [{"series": "recombinative desorption, as the reaction changes (crystal: Ge; face: (001)-2×1; cover of the other sites: none; site: the two atoms of one dimer)", "what_changes": "the reaction", "here": "CH₃* + H* → CH₄(g), at the two atoms of one dimer (Ge–CH₃ and Ge–H)"}, {"series": "recombinative desorption, as the crystal changes (reaction: CH₃* + H* → CH₄(g); face: (001)-2×1; cover of the other sites: none; site: the two atoms of one dimer)", "what_changes": "the crystal", "here": "Ge, at the two atoms of one dimer (Ge–CH₃ and Ge–H)"}, {"series": "recombinative desorption, as the face changes (reaction: CH₃* + H* → CH₄(g); crystal: Ge; cover of the other sites: none)", "what_changes": "the face", "here": "(001)-2×1, at the two atoms of one dimer (Ge–CH₃ and Ge–H)"}, {"series": "recombinative desorption, as the cover of the other sites changes (reaction: CH₃* + H* → CH₄(g); crystal: Ge; face: (001)-2×1; at the two atoms of one dimer (Ge–CH₃ and Ge–H))", "what_changes": "the cover of the other sites", "here": "none"}, {"series": "recombinative desorption, as the site changes (reaction: CH₃* + H* → CH₄(g); crystal: Ge; face: (001)-2×1; cover of the other sites: none)", "what_changes": "the site", "here": "at the two atoms of one dimer (Ge–CH₃ and Ge–H)"}, {"series": "recombinative desorption, as the site's atoms change (reaction: CH₃* + H* → CH₄(g); crystal: Ge; face: (001)-2×1; cover of the other sites: none; site: the two atoms of one dimer)", "what_changes": "the site's atoms", "here": "at the two atoms of one dimer (Ge–CH₃ and Ge–H)"}], "method": {"slab": "The slab has 7 atomic layers, and was built at the bulk's r²SCAN+rVV10 lattice constants. Its lowest two layers are held, as is the underside's ending of H. The top's reconstruction and cover were chosen, and weren't tested against others. For this record DFT relaxed all but the 64 held atoms of the slab's 149 (Ge₁₁₂CH₃₆), in a periodic cell of 16.00 by 16.00 Å at 90° (2.56 nm²) that is 25 Å high.", "dft": "Plane-wave PAW DFT in our DFT code, with a cutoff of 510 eV (around which the plane waves fade out), the single k-point (0.25, 0.25), Gaussian smearing of 0.02 eV and a dipole correction. Each gas is one molecule in a box, at the same cutoff. Structures were converged on r²SCAN+rVV10's own forces, to 0.03 eV/Å unless a doubt says otherwise, by our optimiser, in which a learned potential only chooses the next point. Each energy is then a single point with a search for lower electronic states, magnetic ones included. The values in HSE06-D3(BJ), rev-vdW-DF2 and RPBE are such single points on r²SCAN+rVV10's structures, and not those methods' own minima or saddles. RPBE has no dispersion term, so can put a state that dispersion binds, as it does a large adsorbed molecule, far too high.", "search": "Paths were searched with the potential PET-MAD (PET-MAD-S 1.6, learned from r²SCAN without spin), with D3(BJ) added. From 2 choices of reacting atoms it relaxed 379 poses with the bonds half made, tried to climb from 6 of them to saddles, and drove the bonds from 40 other starts, and found 43 paths, repeats included. 3 of the lowest paths were then tried in DFT. The record gives one that runs downhill from the gas if there is one, and otherwise the lowest, preferring those without side reactions. Each saddle has a negative curvature in DFT, and was followed down on both sides. A lower path, or another reaction altogether, may exist.", "zero_point_terms": "They are harmonic, from the vibrations of 11 atoms at and around the reacting bonds, with all the others held. Each is for r²SCAN+rVV10's own states, and needn't suit a method whose value is between others.", "warnings": "The optimiser's points go through the program's interface for dynamics, which can warn of a trajectory's energy whenever the search jumps to an unrelated structure. A real change of electronic state at a given structure shows against its single point, and is then listed as a doubt."}, "known_errors": ["This sort of step missed our check against measurements. Against 6 measured barriers to the desorption of H₂ from Si, Ge and diamond, and of HCl and HBr from Ge, with zero-point terms added and the lowest of our mechanisms for each, r²SCAN+rVV10 was off by 0.33 eV on average (15% of their mean size), and too high in 4. On the same structures the error was 0.34 eV (15%) in HSE06-D3(BJ), 0.43 eV (19%) in rev-vdW-DF2, 0.49 eV (21%) in RPBE. Of 8 differences over 0.3 eV between those cases, r²SCAN+rVV10 had the right sign in 8, and was off by 0.63 eV (39%) on average. Most of the references rest on desorption peaks with an assumed prefactor, and are uncertain by about 15%. The largest misses, on diamond, are each for one mechanism. ", "In 94 random steps of this kind, a second search with two to four times the tries found a path more than 0.1 eV lower, or one with no barrier, in 6, where barriers averaged 1.0 eV. Six slower ones hadn't ended, and neither search can find a mechanism that wasn't among its routes.", "On our structures, mostly of non-metals, VASP's single points repeated 133 of r²SCAN+rVV10's barriers to 0.008 eV on average (1% of their mean size), and 159 reaction energies to 0.012 eV (1%). A finer k-mesh moved such values by under 0.01 eV on average (under 1%), and by 0.17 eV at most.", "Energies are electronic ones, extrapolated to no smearing, with no zero-point, thermal or entropy terms and no spin–orbit coupling. They hold for this slab and coverage, and the slab's size wasn't varied for this case."], "doubts": ["Some of these results are doubtful; see the notes after them."], "reacting_bonds": {"site_and_mechanism": "the two groups join and leave", "bonds_to_form": ["C146–H145"], "bonds_to_break": ["Ge11–C146", "Ge12–H145"], "pairs_that_the_search_drew_together": ["Ge11–H145"]}, "outcome": "One saddle was found on the path.", "values": [{"quantity": "barrier, for a later part of the step", "definition": "The energy of the saddle less that of the surface before the step. The path itself starts 1.13 eV above the latter, and no barrier between those two was calculated.", "eV": {"r²SCAN+rVV10": 2.3, "HSE06-D3(BJ)": 2.3, "rev-vdW-DF2": 2.0, "RPBE": 2.07}, "agreement": "The slab's 3 methods with dispersion span 0.30 eV, or 13% of r²SCAN+rVV10's value.", "zero_point_term_to_add_eV": {"r²SCAN+rVV10": -0.08}}, {"quantity": "reverse barrier, for a part of the step", "definition": "The energy of the saddle less that of the path's end.", "eV": {"r²SCAN+rVV10": 1.59, "HSE06-D3(BJ)": 1.67, "rev-vdW-DF2": 1.64, "RPBE": 1.78}, "agreement": "The slab's 3 methods with dispersion span 0.08 eV, or 5% of r²SCAN+rVV10's value.", "zero_point_term_to_add_eV": {"r²SCAN+rVV10": -0.12}}, {"quantity": "reaction energy", "definition": "The energy of the products apart less that of the surface before the step. It's negative where the step releases energy. The surface after is the lowest of 3 relaxed forms.", "eV": {"r²SCAN+rVV10": 0.89, "HSE06-D3(BJ)": 0.85, "rev-vdW-DF2": 0.51, "RPBE": 0.2}, "agreement": "The slab's 3 methods with dispersion agree on the sign, and span 0.38 eV, or 43% of r²SCAN+rVV10's value. RPBE, without dispersion, has the same sign as r²SCAN+rVV10.", "zero_point_term_to_add_eV": {"r²SCAN+rVV10": 0.02}}, {"quantity": "reaction energy before anything leaves", "definition": "The energy of the path's end less that of the surface before the step.", "eV": {"r²SCAN+rVV10": 0.71, "HSE06-D3(BJ)": 0.63, "rev-vdW-DF2": 0.36, "RPBE": 0.29}, "agreement": "The slab's 3 methods with dispersion agree on the sign, and span 0.35 eV, or 49% of r²SCAN+rVV10's value. RPBE, without dispersion, has the same sign as r²SCAN+rVV10.", "zero_point_term_to_add_eV": {"r²SCAN+rVV10": 0.04}}, {"quantity": "desorption energy of what leaves", "definition": "The energy of the products apart less that of the path's end. It includes the surface's relaxation afterwards, and no barrier to it was searched for.", "eV": {"r²SCAN+rVV10": 0.18, "HSE06-D3(BJ)": 0.22, "rev-vdW-DF2": 0.15, "RPBE": -0.08}, "agreement": "The slab's 3 methods with dispersion agree on the sign, and span 0.07 eV, or 39% of r²SCAN+rVV10's value. RPBE, without dispersion, has the opposite sign to r²SCAN+rVV10.", "zero_point_term_to_add_eV": {"r²SCAN+rVV10": -0.02}}], "notes": ["No rate is given, since the barrier or the vibrations that were calculated don't support one."], "states": {"about": "All of these are r²SCAN+rVV10's, unless a key names another method. An atom's number is its place in the cell, and a bonded neighbour is any atom within about 1.3 times the sum of the covalent radii, which at a saddle can be a mere contact. Energies count from the surface before the step, with any arriving gas far away. An imaginary wavenumber is from DFT's curvature along a direction that the optimiser's model gave, so its size is a lower limit. Stiff vibrations are the harmonic ones above 1300 cm⁻¹, of the atoms around the reacting bonds alone. Bader's charges are left out where their basins were doubtful, and on a slab with covalent bonds between like atoms, where their signs can mislead. Löwdin's are on another scale, and are too positive by the electrons that their orbitals miss, as their mean shows. A slab's gap and edges are those of the whole thin slab at its k-points, surface states and underside included, so they aren't the material's own. Those points omit Γ, so they can overstate even the slab's gap, and serve only to compare states. Where a molecule has no bound empty level, its LUMO is a state of its box. The dipole is the whole cell's, and is positive where its positive end is on top.", "in_order": [{"state": "the surface before the step", "is": "a minimum", "energy_eV": 0.0, "lengths_Å": {"C146–H145": 3.73, "Ge11–C146": 1.97, "Ge12–H145": 1.54, "Ge11–H145": 3.28}, "stiff_vibrations_per_cm": [1447, 1449, 2035, 3040, 3128, 3131], "bonded_neighbours_Å": {"Ge11": "C146 1.97, Ge23 2.46, Ge27 2.46, Ge12 2.50", "Ge12": "H145 1.54, Ge28 2.46, Ge24 2.46, Ge11 2.50", "H145": "Ge12 1.54", "C146": "H147 1.09, H148 1.09, H149 1.09, Ge11 1.97"}, "loewdin_charges_e": {"Ge11": 0.32, "Ge12": 0.07, "H145": -0.02, "C146": -0.68, "mean of all atoms": 0.03}, "gap_eV": {"r²SCAN+rVV10": 0.74, "HSE06-D3(BJ)": 1.1}, "band_edges_from_the_vacuum_eV": {"r²SCAN+rVV10": {"highest_filled": -5.04, "lowest_empty": -4.3}, "HSE06-D3(BJ)": {"highest_filled": -5.15, "lowest_empty": -4.05}}, "dipole_e_Å": 0.03}, {"state": "the path's start", "is": "a minimum", "energy_eV": 1.13, "lengths_Å": {"C146–H145": 2.73, "Ge11–C146": 3.77, "Ge12–H145": 1.69, "Ge11–H145": 3.67}, "other_bonds_since_the_reactants": "Ge12–C146 and Ge24–H145 formed, and Ge12–Ge24 parted"}, {"state": "the saddle", "is": "a saddle", "energy_eV": 2.3, "lengths_Å": {"C146–H145": 1.57, "Ge11–C146": 3.84, "Ge12–H145": 1.67, "Ge11–H145": 3.75}, "angles_deg": {"Ge11–C146–H145": 75, "Ge12–H145–C146": 85}, "imaginary_wavenumber_per_cm": 1206, "stiff_vibrations_per_cm": [1434, 1444, 1650, 3017, 3100, 3151], "bonded_neighbours_Å": {"Ge11": "Ge23 2.53, Ge27 2.55, Ge12 2.57", "Ge12": "H145 1.67, C146 2.18, Ge28 2.47, Ge11 2.57, Ge24 2.63", "H145": "Ge12 1.67", "C146": "H148 1.09, H149 1.09, H147 1.09, Ge12 2.18"}, "loewdin_charges_e": {"Ge11": -0.09, "Ge12": 0.26, "H145": 0.18, "C146": -0.62, "mean of all atoms": 0.03}, "gap_eV": {"r²SCAN+rVV10": 0.73, "HSE06-D3(BJ)": 1.08}, "dipole_e_Å": 0.05}, {"state": "the path's end", "is": "a minimum", "energy_eV": 0.71, "lengths_Å": {"C146–H145": 1.09, "Ge11–C146": 4.62, "Ge12–H145": 3.28, "Ge11–H145": 5.05}, "bonded_neighbours_Å": {"Ge11": "Ge27 2.53, Ge23 2.53, Ge12 2.54", "Ge12": "Ge24 2.44, Ge28 2.44, Ge11 2.54", "H145": "C146 1.09", "C146": "H149 1.09, H145 1.09, H148 1.09, H147 1.09"}, "loewdin_charges_e": {"Ge11": -0.09, "Ge12": 0.22, "H145": 0.19, "C146": -0.64, "mean of all atoms": 0.03}, "gap_eV": {"r²SCAN+rVV10": 0.73, "HSE06-D3(BJ)": 1.08}, "dipole_e_Å": -0.04}, {"state": "the surface after the step", "is": "a minimum", "bonded_neighbours_Å": {"Ge11": "Ge27 2.53, Ge23 2.53, Ge12 2.53", "Ge12": "Ge28 2.44, Ge24 2.44, Ge11 2.53"}, "loewdin_charges_e": {"Ge11": -0.09, "Ge12": 0.2, "mean of all atoms": 0.03}, "gap_eV": {"r²SCAN+rVV10": 0.72, "HSE06-D3(BJ)": 1.07}, "band_edges_from_the_vacuum_eV": {"r²SCAN+rVV10": {"highest_filled": -5.14, "lowest_empty": -4.41}, "HSE06-D3(BJ)": {"highest_filled": -5.23, "lowest_empty": -4.15}}, "dipole_e_Å": -0.1}, {"state": "the leaving gas", "is": "a molecule of CH₄", "lengths_Å": {"C146–H145": 1.09}, "bonded_neighbours_Å": {"H145": "C146 1.09", "C146": "H147 1.09, H149 1.09, H145 1.09, H148 1.09"}, "loewdin_charges_e": {"H145": 0.21, "C146": -0.65, "mean of all atoms": 0.04}, "homo_lumo_gap_eV": {"r²SCAN+rVV10": 9.73, "HSE06-D3(BJ)": 10.18}}]}, "structures": {"about": "Positions in Å of the reacting groups and the atoms that hold them, with the vacuum along +z. The slab is periodic in its plane, so two bonded atoms may be printed a cell apart. The minima and saddles are r²SCAN+rVV10's.", "the path's start": "Ge11 8.53 8.03 15.80; Ge12 11.05 8.32 15.56; Ge23 8.13 6.15 14.15; Ge24 11.93 5.63 13.96; Ge27 8.10 9.87 14.12; Ge28 11.86 10.16 14.13; H145 11.93 7.10 14.79; C146 11.99 8.19 17.29; H147 11.68 9.05 17.90; H148 11.70 7.27 17.80; H149 13.06 8.22 17.14", "the saddle": "Ge11 8.58 7.97 15.79; Ge12 11.06 8.12 15.17; Ge23 8.10 6.12 14.13; Ge24 11.89 5.87 14.09; Ge27 8.12 9.85 14.13; Ge28 11.91 10.15 14.06; H145 12.20 7.02 15.70; C146 12.22 7.87 17.01; H147 11.93 8.84 17.42; H148 11.84 7.07 17.64; H149 13.30 7.85 16.93", "the path's end": "Ge11 8.63 8.00 15.75; Ge12 11.02 8.00 14.91; Ge23 8.09 6.13 14.13; Ge24 11.91 5.87 14.11; Ge27 8.09 9.87 14.13; Ge28 11.91 10.13 14.12; H145 13.48 7.31 16.97; C146 12.80 7.74 17.70; H147 12.58 8.77 17.45; H148 11.88 7.15 17.74; H149 13.27 7.71 18.69"}, "notes_on_the_results": {"doubts": ["As relaxed, the path's start differs from the surface as it was built and described: it has gained 1 Ge–C bond and has lost 1 Ge–C bond and 1 Ge–Ge bond.", "The path's start lies 1.13 eV above the surface before the step. No path up to it was converged, so a higher saddle may lie there.", "At the path's start Ge11–C146 parted already. No saddle was located for that, and one may lie higher.", "A rough scan along part of the path rose 0.38 eV above every state that is given. Scans can overshoot, but a higher saddle may have been missed.", "By the path's start, Ge12–Ge24 parted too. The equation doesn't show that, and the energies include it."]}, "run_times": ["relaxations with the learned potential PET-MAD and D3(BJ) (149 atoms): 40 s on 8 vCPUs (AMD EPYC).", "r²SCAN+rVV10 relaxation in our DFT code, with the learned potential PET-MAD choosing the steps, 5 runs (144 to 149 atoms): 85 to 162 s each on 16 vCPUs (AMD EPYC, Intel Xeon).", "r²SCAN+rVV10 single point in our DFT code, with a search for lower electronic states, 9 runs (144 to 149 atoms): 188 to 4,177 s each on 16 vCPUs (AMD EPYC, Intel Xeon).", "search for the step's paths with the learned potential PET-MAD and D3(BJ) (149 atoms): 5,078 s on 16 vCPUs (AMD EPYC).", "r²SCAN+rVV10 search for saddles and their ends in our DFT code, with the learned potential PET-MAD choosing the steps (149 atoms): 4,717 s on 16 vCPUs (Intel Xeon).", "r²SCAN+rVV10 relaxation of a molecule in our DFT code, with the learned potential PET-MAD choosing the steps (5 atoms): 17 s on 8 vCPUs (AMD EPYC).", "r²SCAN+rVV10 single point of a molecule in our DFT code, with a search for lower electronic states (5 atoms): 40 s on 8 vCPUs (AMD EPYC 9755).", "rev-vdW-DF2 single point of a molecule in our DFT code, with a search for lower electronic states (5 atoms): 10 s on 8 vCPUs (AMD EPYC).", "RPBE single point of a molecule in our DFT code, with a search for lower electronic states (5 atoms): 6 s on 8 vCPUs (AMD EPYC).", "HSE06-D3(BJ) single point of a molecule in our DFT code, with a search for lower electronic states (5 atoms): 12 s on 8 vCPUs (AMD EPYC).", "rev-vdW-DF2 single point in our DFT code, with a search for lower electronic states (149 atoms): 243 s on 16 vCPUs (AMD EPYC).", "RPBE single point in our DFT code, with a search for lower electronic states (149 atoms): 245 s on 16 vCPUs (AMD EPYC).", "HSE06-D3(BJ) single point in our DFT code, with a search for lower electronic states (149 atoms): 38 s on one H100.", "rev-vdW-DF2 single points on 3 structures in our DFT code, with a search for lower electronic states (149 atoms): 633 s on 16 vCPUs (AMD EPYC).", "RPBE single points on 3 structures in our DFT code, with a search for lower electronic states (149 atoms): 528 s on 16 vCPUs (AMD EPYC).", "HSE06-D3(BJ) single points on 3 structures in our DFT code, with a search for lower electronic states (149 atoms): 151 s on one H100.", "r²SCAN+rVV10 force constants by finite differences in our DFT code, 4 runs (144 to 149 atoms): 668 to 1,654 s each on 16 vCPUs (AMD EPYC).", "r²SCAN+rVV10 force constants by finite differences in our DFT code (5 atoms): 53 s on 8 vCPUs (AMD EPYC)."]}